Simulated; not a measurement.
{"formula": "C17H13NO4", "space_group": "P2_1", "property": "orbital make-up of the electronic states", "method": {"name": "r²SCAN+rVV10, with Löwdin's projections of the states", "program": "our DFT code", "known_error": "In our tests on 61 crystals, our DFT code and VASP agreed within 0.05 eV on a centre and 1 point on a share nine times in ten, but another choice of orbitals often changes a share by 10 to 60% of itself, and typically moves a centre by 0.1 eV, or by 0.3 for an early metal's d and 0.7 for a metal's p."}, "notes": ["Our DFT code projects the states on free atoms' orbitals, made orthogonal by Löwdin's method, and our own script averages over energy, so counts and shares are approximate.", "A shell's centre is the mean energy of the middle 80% of its filled states, over all its element's atoms, and its marks are the means around their 10% and 90% points. Its count includes its share of the bonds, so a formally empty shell has one too.", "Energies are from the valence-band top, and states are counted down to −12 eV. A shell may have gaps between its marks, so its centre is a mean and needn't be a level. Weight in a distant band can pull a mark far out, and the centre too.", "The shares of the highest filled and the lowest empty state are means over any states that are degenerate with them. Those within 0.3 eV can differ, since a flatter band nearby can outweigh that state.", "The rest of the states lies in shells that aren't named, such as most elements' outer s, or in no orbital, as between the atoms.", "The remaining notes are on the crystal's structure and ground state.", "In a crystal of molecules, the gap in r²SCAN+rVV10 was typically 35 to 45% narrower than by G₀W₀ in our tests."], "caution": "Some of these results are doubtful; see the notes after them.", "values": {"filled_shells": {"C 2p": {"electrons_per_atom": 2.7, "centre_eV": -4.67, "lower_mark_eV": -9.5, "upper_mark_eV": -0.9}, "H 1s": {"electrons_per_atom": 0.7, "centre_eV": -5.77, "lower_mark_eV": -9.9, "upper_mark_eV": -2.7}, "O 2p": {"electrons_per_atom": 4.7, "centre_eV": -3.03, "lower_mark_eV": -7.6, "upper_mark_eV": -0.5}, "N 2p": {"electrons_per_atom": 3.5, "centre_eV": -6.33, "lower_mark_eV": -10.8, "upper_mark_eV": -1.9}}, "shares_within_0.3_eV_of_the_valence_band_top_percent": {"C 2p": 92, "O 2p": 5, "N 2p": 3, "the rest": 1}, "shares_within_0.3_eV_of_the_conduction_band_bottom_percent": {"C 2p": 78, "N 2p": 10, "O 2p": 9, "the rest": 3}, "shares_of_the_highest_filled_state_percent": {"C 2p": 96, "O 2p": 3}, "shares_of_the_lowest_empty_state_percent": {"C 2p": 81, "N 2p": 13, "O 2p": 3, "the rest": 3}}, "structure": {"cell": {"a": 5.729, "b": 7.771, "c": 14.773, "beta": 93.73}, "sites": [["C", "2a", 0.0329, 0, 0.108], ["C", "2a", 0.0358, 0.0113, 0.0147], ["C", "2a", 0.0462, 0.4709, 0.3114], ["C", "2a", 0.0524, 0.9917, 0.3118], ["C", "2a", 0.075, 0.9914, 0.4054], ["C", "2a", 0.2122, 0.0763, 0.1636], ["C", "2a", 0.2163, 0.0962, 0.973], ["C", "2a", 0.2214, 0.0724, 0.2615], ["C", "2a", 0.2465, 0.5667, 0.3571], ["C", "2a", 0.2647, 0.072, 0.4526], ["C", "2a", 0.3961, 0.1702, 0.0256], ["C", "2a", 0.395, 0.1618, 0.1208], ["C", "2a", 0.4153, 0.6588, 0.3212], ["C", "2a", 0.4109, 0.1536, 0.3103], ["C", "2a", 0.4323, 0.1541, 0.4054], ["C", "2a", 0.4246, 0.7409, 0.8248], ["C", "2a", 0.4616, 0.6951, 0.225], ["H", "2a", 0.0533, 0.4252, 0.5564], ["H", "2a", 0.0947, 0.4262, 0.7227], ["H", "2a", 0.1054, 0.4531, 0.0271], ["H", "2a", 0.1082, 0.4313, 0.8625], ["H", "2a", 0.2132, 0.1057, 0.8998], ["H", "2a", 0.1985, 0.547, 0.1862], ["H", "2a", 0.2462, 0.5618, 0.4305], ["H", "2a", 0.277, 0.067, 0.5259], ["H", "2a", 0.2821, 0.8101, 0.8531], ["H", "2a", 0.2843, 0.8032, 0.6971], ["H", "2a", 0.4193, 0.7194, 0.5605], ["H", "2a", 0.4624, 0.7355, 1.0056], ["H", "2a", 0.5409, 0.7243, 0.3674], ["O", "2a", 0.0269, 0.4557, 0.2256], ["O", "2a", 0.0973, 0.9078, 0.6371], ["O", "2a", 0.333, 0.6222, 0.1595], ["O", "2a", 0.3786, 0.2935, 0.7905], ["N", "2a", 0.4205, 0.7362, 0.7361]], "relaxed_in": "r²SCAN+rVV10", "starting_structure": "a measured one from the Crystallography Open Database"}, "ground_state": {"method": "r²SCAN+rVV10", "program": "our DFT code", "energy_above_hull_meV_per_atom": 190, "magnetic_order": "none"}, "notes_on_the_results": {"notes": ["What a shell has below the lowest energy that is counted, as in the 2s bands of N, O and F, is left out, so its count can be short. That limit may run through a band here, so the marks and centres of N 2p may depend on it.", "The remaining notes are on the crystal's structure and ground state.", "Its volume ends 5% smaller than in the measured structure from which it began. The calculation leaves out thermal and zero-point expansion."]}, "run_times": {"this_property": ["Our DFT code, r²SCAN+rVV10 single point with density of states (70 atoms, 60 k-points, 280-point k-mesh for the density of states): 7.6 min on 16 vCPUs (Intel Xeon)."]}}